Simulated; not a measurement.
{"formula": "U2N2Se", "space_group": "P-3m1", "property": "surface energy and work function", "of": {"face": "(0 0 0 1)", "terminations": ["Se, with U at 2.08 Å beneath it as cut", "U, with N at 0.53 Å beneath it as cut"]}, "method": {"name": "r²SCAN on a slab", "program": "dft", "known_error": "In our r²SCAN tests on four faces of Fe and Ni, work functions were 0.25 to 1.0 eV too low, and Fe's mean surface energy matched measurement; other magnets' are untested."}, "notes": ["The slab was started in the crystal's magnetic order, and no other was tried at the face.", "Its f electrons can settle in other orbitals than the crystal's, which isn't checked directly. In our tests that moved a metal's surface energy by about 0.1 J/m², and made an oxide's far too high.", "The surface stress is rough: in our test on one face of a metal, it went from 0.8 to 1.9 N/m with the mesh and the thickness.", "The moments are sizes, for each element's outermost atoms, however deep those lie. Each is within a sphere whose radius is about 0.4 of its atom's shortest bond, so a change in that bond at the face changes the value by that alone.", "The cut breaks 23.5 U–Se (3.04 Å) bonds per nm², for the two new faces together.", "The slab's two sides differ, so its energy and stress are their means, and any pair of numbers is in the order of the terminations.", "The slab is bare and stoichiometric. A learned potential (PET-OMat) chose its cut and starting positions, from which r²SCAN relaxed it, with its middle held. A reconstruction may have been missed, and no other thickness was tried.", "The values leave out spin–orbit coupling.", "The remaining notes are on the crystal's structure and ground state.", "A partly filled 5f shell has several states in r²SCAN, and a calculation can end in one that is up to 0.1 eV per atom above the lowest, with another gap and another ranking of the magnetic orders. In our tests, r²SCAN's volumes for metals with moments on uranium ran from 4% too small to 7% too large. In our tests against measurement, r²SCAN bound U₂N₃ too strongly, by 0.12 to 0.15 eV per atom, though it had UN's formation energy right.", "DFT can miss strong correlation in the 5f bands of uranium, so the real states at the Fermi level may be quite different.", "r²SCAN can give a metal moments that are too large, or that the real one lacks, and can choose the wrong order."], "caution": "The crystal's structure or ground state is in some doubt; see the notes after the results.", "structure": {"cell": {"a": 3.841, "c": 7.009}, "sites": [["U", "2d", "1/3", "2/3", 0.2975], ["N", "2d", "1/3", "2/3", 0.6263], ["Se", "1a", 0, 0, 0]], "relaxed_in": "r²SCAN", "starting_structure": "a calculated one from the Materials Project", "slab": {"atoms": 10, "thickness_A": 14.0, "surface_cell": {"a": 3.84, "b": 3.84, "gamma": 120.0}}}, "values": {"mean_surface_energy_J_per_m2": 1.37, "work_function_eV": [5.61, 2.63], "mean_tensile_surface_stress_averaged_over_directions_N_per_m": -1.0, "outer_atoms_move_out_from_slab_middle_A": [{"Se": -0.32}, {"U": -0.06}], "moment_within_spheres_of_topmost_atoms_μB": [{"U": 1.07}, {"U": 1.67}], "their_moment_within_spheres_in_the_crystal_μB": [{"U": 1.55}, {"U": 1.55}]}, "ground_state": {"method": "r²SCAN", "program": "dft", "energy_above_hull_meV_per_atom": 0, "magnetic_order": "antiferromagnetic"}, "notes_on_the_results": {"notes": ["Another cut of this face gives 1.05 J/m².", "The remaining notes are on the crystal's structure and ground state.", "Learned potentials relaxed some other structures of this formula and put them higher, and DFT didn't calculate them, so one may still be lower.", "The ground state's moments on uranium are the spins alone, without the orbital moments that spin–orbit coupling brings. The real moments on uranium, and their order, may be quite different, and in many such metals they vanish."]}, "run_times": {"this_property": ["The learned potential PET-OMat, first guess at the structure, which DFT may not use (10 atoms): 6 s on 4 vCPUs (Intel Xeon).", "The learned potential PET-OMat, screening and relaxations of candidate slabs, 3 runs (at most 96 atoms): from 18 s (1 face) to 78 s (13 faces) on 16 vCPUs, summing to 2.1 min.", "r²SCAN relaxation in a fixed cell, 5 runs (spin-polarised, cell with vacuum): from 31 s (10 atoms, 100 k-points, 5 steps) to 9.4 min (40 atoms, 30 k-points, 7 steps) on 16 vCPUs (Intel Xeon), summing to 22 min.", "r²SCAN single point, 9 runs (spin-polarised): from 25 s (10 atoms, 1,125 k-points) to 7.5 min (40 atoms, 60 k-points, cell with vacuum) on 16 vCPUs (Intel Xeon), summing to 32 min.", "Together these used 15 vCPU-hours.", "These runs were for 5 cuts of its faces together."]}}